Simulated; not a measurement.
{"formula": "AgCoMnCl6", "space_group": "P-31c", "property": "plasma frequency and Fermi velocity", "method": {"name": "r²SCAN+U (U = 2.3 eV on Co and 1.7 eV on Mn)", "program": "The DFT code and BoltzTraP2 26.3.1", "known_error": "In our tests on 28 metals, its plasma frequencies missed the measured ones by 13% in the median and were mostly too high, most of all in the magnets Fe and FeSn, at 1.7 and 2.6 times the measured."}, "notes": ["BoltzTraP2 interpolated the bands from 473 irreducible k-points. The sums over the Fermi surface are at 300 K, without spin–orbit coupling. The plasma frequency is Drude's, unscreened. All electrons are taken to have one mean free path λ, which isn't calculated. Correlations that make electrons heavier are left out.", "These figures depend on the U, and this method can leave a real Mott insulator metallic.", "These are the figures of the magnetic order that is given, and can change much with that order.", "The remaining notes are on the crystal's structure and ground state.", "r²SCAN+U can choose the wrong magnetic order, or give one to a crystal that really has none."], "caution": "The crystal's structure or ground state is in some doubt; see the notes after the results.", "structure": {"cell": {"a": 6.254, "c": 11.624}, "sites": [["Ag", "2b", 0, 0, 0], ["Co", "2c", "1/3", "2/3", 0.25], ["Mn", "2d", "2/3", "1/3", 0.25], ["Cl", "12i", 0, 0.3493, 0.1323]], "relaxed_in": "r²SCAN+U (U = 2.3 eV on Co and 1.7 eV on Mn)", "starting_structure": "a calculated one from the Alexandria database"}, "values": {"plasma_frequency_eV": 0.93, "rms_fermi_velocity_1e5_m_per_s": 1.6, "resistivity_times_mean_free_path_1e-16_ohm_m2": 96.7, "lowest_plasma_frequency_eV": 0.87, "highest_plasma_frequency_eV": 1.04, "resistivity_times_mean_free_path_along_best_axis_1e-16_ohm_m2": 78.2, "resistivity_times_mean_free_path_along_worst_axis_1e-16_ohm_m2": 110, "spin_polarisation_of_current_percent": 100}, "ground_state": {"method": "r²SCAN+U", "program": "dft", "energy_above_hull_meV_per_atom": 26, "magnetic_order": "ferromagnetic", "kind_of_order_is_decided_in_this_method": false}, "notes_on_the_results": {"notes": ["The plasma frequency is 0.87 eV in the ab plane and 1.04 along c, with a root mean square of 0.93.", "The resistivity times λ is 110 × 10⁻¹⁶ Ω m² in the ab plane and 78.2 along c, with a harmonic mean of 96.7.", "The mean plasma frequency is 0.93 eV for the majority spin and 0.00 eV for the minority spin, which add in squares. In these sums the two spins have 0.28 and 0.00 states per eV and atom. With one relaxation time, the current's spin polarisation is 100%, in favour of the majority spin.", "The remaining notes are on the crystal's structure and ground state.", "The magnetic order is undecided, since the lowest states are too close to rank with confidence.", "The Co and Mn ions lie on a symmetry axis and, by a rough count from the net moment, may have their d level partly filled, and no run started from a Jahn–Teller distortion that alternates from ion to ion. So r²SCAN+U could have missed a gap that needs such a distortion, or an order of the orbitals or charges.", "The crystal comes out as a metal with its U, which suits insulators: a U favours moments, and an order of charges or orbitals that would open a gap can be missed."]}, "run_times": {"this_property": ["r²SCAN+U single point with band energies, 8 runs (18 atoms, 320 k-points, spin-polarised): from 38 s (bands at 35 k-points) to 2.3 min (bands at 320 k-points) on 16 vCPUs (Intel Xeon), summing to 11 min.", "BoltzTraP2, band interpolation and Boltzmann transport, 4 runs (18 atoms, 8 bands): from 3 s (35 irreducible k-points) to 3 s (473 irreducible k-points) on 4 vCPUs (Intel Xeon), summing to 12 s.", "Together these used 3.0 vCPU-hours."]}}